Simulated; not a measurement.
{"formula": "Cu2ZrSn2S5", "space_group": "C2/m", "property": "Mössbauer parameters", "of": {"nucleus": "119Sn"}, "method": {"name": "r²SCAN", "program": "dft", "known_error": "In our tests its isomer shifts missed 27 measured ones by 0.12 mm/s on average, and its splittings were typically a quarter off, and too large for tin(II)."}, "notes": ["The parameters are for atoms at rest. Velocities are for the γ ray of 23.87 keV. The splitting has the sign of eQVzz, for the excited level's tabulated quadrupole moment Q of −132 mb (Stone, IAEA, INDC(NDS)-0833, 2021).", "The isomer shift is against CaSnO₃ or SnO₂, from the density at the nucleus by a straight line that is fitted to the measured shifts of 27 sites. How well it ranks similar crystals hasn't been tested.", "Spin–orbit coupling is left out, which can move the gradients at and beside Sn. In our tests it moved some heavy elements' by next to nothing, and Bi's in Bi₂Se₃ by over half.", "The remaining notes are on the crystal's structure and ground state.", "r²SCAN puts Cu's and Ag's filled d levels too high, so such a compound's gap is typically 0.6 to 1.1 eV too narrow, and can close."], "structure": {"cell": {"a": 13.517, "b": 3.817, "c": 9.175, "beta": 119.58}, "sites": [["Cu", "4i", 0.4596, 0, 0.7171], ["Zr", "2a", 0, 0, 0], ["Sn", "4i", 0.1786, 0, 0.6498], ["S", "2d", 0, 0.5, 0.5], ["S", "4i", 0.152, 0, 0.3252], ["S", "4i", 0.3819, 0, 0.0329]], "relaxed_in": "r²SCAN", "starting_structure": "a calculated one, made by putting other elements into a structure from the Materials Project or the Crystallography Open Database and relaxing it with the learned potential PET-OMat"}, "values": {"sites": {"Sn": {"isomer_shift_mm_per_s": 3.82, "quadrupole_splitting_mm_per_s": -0.24, "Vzz_1e21_V_per_m2": 2.9, "asymmetry": 0.27, "Vzz_axis": "at 16° to its shortest bond (to S)"}}}, "ground_state": {"method": "r²SCAN", "program": "dft", "energy_above_hull_meV_per_atom": 52, "magnetic_order": "none"}, "notes_on_the_results": {"notes": ["By Löwdin's projections, Sn's valence shell holds 1.89 s and 1.55 p electrons, of which the p orbital along the axis of Vzz holds 0.51 electrons, and the two across it 0.52 each on average. These counts move charge from anions to cations, so they compare only between sites with like neighbours, and to about 0.03 electron. In our tests an imbalance of under 0.2 electron followed the gradient poorly. In a few test crystals an s electron was worth about +3.6 mm/s of shift, and a p electron −0.4."]}, "run_times": {"this_property": ["r²SCAN single point with electric field gradients (10 atoms, 200 k-points): 17 s on 4 vCPUs (AMD EPYC).", "r²SCAN single point (10 atoms, 200 k-points): 21 s on 4 vCPUs (AMD EPYC).", "Together these used 2.5 vCPU-minutes."]}}